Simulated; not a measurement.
{"material": "amorphous Sc₀.₉Si₀.₁O₁.₅₅ on 4H-SiC", "family": "amorphous insulators on GaN and silicon carbide", "design": {"channel": "4H-SiC", "host": "Sc", "guest": "Si", "share": 0.1, "nitrogen": 0}, "what": "band alignment of amorphous Sc₀.₉Si₀.₁O₁.₅₅ on 4H-SiC(0001)", "method": "The line-up is the mean of 10 stacks in r²SCAN, and the insulator's edges are the median of 6 vibrating cells in dielectric-dependent PBE0. All were quenched with the learned potential PET-MAD. The channel's edges are HSE06's, with spin–orbit coupling. The code is our DFT code, but for the channel's lattice and spin–orbit shift and the permittivity, which are VASP's. The interfaces are abrupt, with no interlayer. A stack has a gap if r²SCAN gives it over 0.3 eV at its one k-point. The others are averaged in, and the barriers are unsound if they are the majority. The optical permittivity is from r²SCAN in VASP.", "check_against_measurements": {"summary": "Barriers for holes were compared with 18 photoemission values from three groups, mostly of simple oxides on GaN. A change of insulator within one group's values was 0.63 eV off, against 1.03 eV for predicting no change, but among the metal oxides alone it was hardly better than predicting no change. Barriers for electrons failed the same check (1.6 eV off, no better than no change), and oxynitrides, the interface's own dipole and the other properties are unchecked.", "properties": {"barrier for holes": {"bar": "missed, with an error in a change of 0.63 eV, where 0.5 was allowed and predicting no change gives 1.03", "least_change_taken_as_resolved": "0.65 eV"}}, "failed": {"barrier for electrons": "an error in a change of 1.63 eV, against a bar of 0.50 and 1.60 for predicting no change"}}, "known_limit": "Against 12 measured cases on GaN and SiC, ten of this method's conduction edges were within about 0.8 eV, as often high as low. MgO's was about 3 eV too low, and that of an oxide of Al and Ti 1.5 eV too high. So a change in the barrier for electrons between insulators was no better than predicting none.", "caveats": ["By our own rule, a cell is partly crystallised if its cations' strongest Bragg peak is over half a perfect crystal's. Glassy ones have 0.15 to 0.4 of it, and some lie between.", "The hybrid's gaps of these glasses can miss those of real films by about 2 eV either way. Silica's is 9.9 eV against a measured 8.9 (Afanas'ev and Stesmans, 2000), and MgO's barriers on GaN are 2.3 eV for holes and 0.1 for electrons, against a measured 1.2 and 2.8 (Supardan and colleagues, 2019)."], "percent_of_stacks_with_a_gap": 100.0, "channel_gap_ev": 3.137, "values": {"electron_barrier_ev": 0.969, "hole_barrier_ev": 2.059, "insulator_gap_ev": 6.165}, "standard_errors_of_sampling": {"electron_barrier_ev": 0.162, "hole_barrier_ev": 0.171, "insulator_gap_ev": 0.056}, "partly_crystallised_but_counted_with_the_rest": {"stacks": "0 of 10", "cells_of_the_glass": "0 of 6"}, "definitions": "The barrier for holes is the channel's valence edge less the insulator's, and that for electrons is the insulator's conduction edge less the channel's. By our own rule, the glass's valence edge passes over one filled level for every 20 anions, which in oxides usually puts it 0.2 to 0.7 eV under the highest, and with nitrogen can put it further. Its conduction edge passes over up to as many empty levels that are spread over fewer than ten atoms.", "run_times": ["r²SCAN and HSE06 on the channel's crystal in our DFT code (8 atoms): 8 s on 16 vCPUs (Intel Xeon).", "melt, quench and vibrations of the glass with PET-MAD, 6 runs (107 atoms): 1,843 to 2,151 s each on 4 vCPUs (AMD EPYC).", "r²SCAN relaxation of the glass in our DFT code, 6 runs (107 atoms): 164 to 900 s each on 16 vCPUs (AMD EPYC, Intel Xeon).", "levels of the glass in our DFT code, once with HSE06 and twice with dielectric-dependent PBE0, 6 runs (107 atoms): 231 to 603 s each on 16 vCPUs (AMD EPYC, Intel Xeon).", "melt and quench of the insulator on the channel with PET-MAD, 10 runs (282 atoms): 779 to 1,860 s each on 16 vCPUs (AMD EPYC, Intel Xeon).", "r²SCAN relaxation of the stack in our DFT code, 10 runs (378 atoms): 153 to 546 s each on 16 vCPUs (AMD EPYC, Intel Xeon)."]}